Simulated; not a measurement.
{"formula": "SrPdAs2", "space_group": "Cmcm", "property": "plasma frequency and Fermi velocity", "method": {"name": "r²SCAN", "program": "The DFT code and BoltzTraP2 26.3.1", "known_error": "In our tests on 28 metals, its plasma frequencies missed the measured ones by 13% in the median and were mostly too high, most of all in the magnets Fe and FeSn, at 1.7 and 2.6 times the measured."}, "notes": ["BoltzTraP2 interpolated the bands from 1368 irreducible k-points. The sums over the Fermi surface are at 300 K, without spin–orbit coupling. The plasma frequency is Drude's, unscreened. All electrons are taken to have one mean free path λ, which isn't calculated. Correlations that make electrons heavier are left out."], "structure": {"cell": {"a": 4.508, "b": 16.925, "c": 4.641}, "sites": [["Sr", "4c", 0, 0.1059, 0.25], ["Pd", "4c", 0, 0.3168, 0.25], ["As", "4c", 0, 0.4654, 0.25], ["As", "4c", 0, 0.7473, 0.25]], "relaxed_in": "r²SCAN", "starting_structure": "a calculated one from the Alexandria database"}, "values": {"plasma_frequency_eV": 4.48, "rms_fermi_velocity_1e5_m_per_s": 7.57, "resistivity_times_mean_free_path_1e-16_ohm_m2": 19.7, "lowest_plasma_frequency_eV": 2.47, "highest_plasma_frequency_eV": 5.76, "resistivity_times_mean_free_path_along_best_axis_1e-16_ohm_m2": 13.5, "resistivity_times_mean_free_path_along_worst_axis_1e-16_ohm_m2": 49.8}, "ground_state": {"method": "r²SCAN", "program": "dft", "energy_above_hull_meV_per_atom": 7, "magnetic_order": "none"}, "notes_on_the_results": {"notes": ["The plasma frequency is 5.76 eV along c, 4.58 along a and 2.47 along b, with a root mean square of 4.48. On their own k-mesh, these sums have 0.30 states per eV and atom at the Fermi level.", "The resistivity times λ is 13.5 × 10⁻¹⁶ Ω m² along c, 17.1 along a and 49.8 along b, with a harmonic mean of 19.7."]}, "run_times": {"this_property": ["r²SCAN single point with band energies (8 atoms, 280 k-points, bands at 84 k-points): 24 s on 4 vCPUs (AMD EPYC).", "r²SCAN single point with band energies, 6 runs (8 atoms, 280 k-points): from 11 s (bands at 204 k-points) to 25 s (bands at 1,368 k-points) on 16 vCPUs (AMD EPYC), summing to 1.8 min.", "BoltzTraP2, band interpolation and Boltzmann transport, 4 runs (8 atoms, 4 bands): from 5 s (84 irreducible k-points) to 12 s (1,368 irreducible k-points) on 4 vCPUs (Intel Xeon), summing to 30 s.", "Together these used 32 vCPU-minutes."]}}